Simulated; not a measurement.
{"formula": "HfNb2Fe9", "space_group": "R-3m", "property": "relaxed structure and formation energy", "method": {"name": "r²SCAN", "program": "dft", "known_error": "On magnetic metals in our tests, it missed measured formation enthalpies by 0.08 eV per atom and volumes by 2% on average. Its competing phases and elements may have used any of our builds. Put on one zero, their energies agreed within 0.13 meV per atom in nine of ten, but about one magnetic run in fifty ended in another state."}, "notes": ["A learned potential took the relaxation's first steps, and DFT finished it. No distortion of lower symmetry was looked for, except any that an order of spins or orbitals brings, so the crystal may be unstable against one.", "The values with spin–orbit coupling rest on a further run, with no atom moved and the spins started along c. All the others leave it out.", "The hull is built from a list of measured and predicted phases of these elements, in the same method. Most of those were relaxed by a learned potential and then loosely by DFT, which in a few left the potential's cell as it was.", "In our tests the cohesive energies of 22 transition metals missed by 0.4 eV per atom on average, and a compound carries its elements' errors in proportion.", "The states at the Fermi level are averaged over about 0.1 eV.", "A label such as Fe1 counts that element's sites, in the structure's order.", "The formation energy is relative to hcp Hf, bcc Nb and ferromagnetic bcc Fe.", "Our list of phases has no other structure of this formula, so none was compared.", "r²SCAN puts the magnetic metals Cr, Fe and Co too low in energy beside many of their compounds, so one that has been made can seem unstable, most of all where that element is among its competing phases. In our tests, the formation energies of CoSb, Co₂P, Zr₂Co, HfCo₂, FeGe, FeSi and Cr₃Si lay about 0.1 to 0.2 eV per atom above measured ones, but those of Pt's alloys with Cr or Fe (CrPt₃, FePt, FePt₃ and Fe₃Pt) lay about as far below.", "r²SCAN can give a metal moments that are too large, or that the real one lacks, and can choose the wrong order."], "structure": {"cell": {"a": 4.878, "c": 23.625}, "sites": [["Hf", "3a", 0, 0, 0], ["Nb", "6c", 0, 0, 0.1426], ["Fe", "3b", 0, 0, 0.5], ["Fe", "6c", 0, 0, 0.333], ["Fe", "18h", 0.1657, 0.8343, 0.2486]], "relaxed_in": "r²SCAN", "before_relaxation": {"source": "a calculated one from the Alexandria database", "space_group": "R-3m", "cell": {"a": 4.818, "c": 23.534}, "sites": [["Hf", "3a", 0, 0, 0], ["Nb", "6c", 0, 0, 0.1414], ["Fe", "3b", 0, 0, 0.5], ["Fe", "6c", 0, 0, 0.3334], ["Fe", "18h", 0.1647, 0.8353, 0.248]]}}, "values": {"formation_energy_eV_per_atom": -0.04, "energy_above_hull_meV_per_atom": 41, "cohesive_energy_eV_per_atom": 5.14, "band_gap_eV": 0.0, "states_at_fermi_level_per_eV_per_atom": 0.63, "unenhanced_sommerfeld_coefficient_mJ_per_K2_per_mol_of_atoms": 1.49, "density_g_per_cm3": 8.87, "volume_Å3_per_atom": 13.52, "magnetic_order": "ferrimagnetic", "kind_of_order_is_decided_in_this_method": true, "net_moment_μB_per_formula_unit": 18.51, "formation_energy_with_spin_orbit_eV_per_atom": -0.041, "band_gap_with_spin_orbit_eV": 0.0, "states_at_fermi_level_with_spin_orbit_per_eV_per_atom": 0.66, "dimensions_of_bonding": 3, "is_polar": false, "nearest_neighbours_Å": {"Fe–Fe": 2.4, "Nb–Fe": 2.8, "Hf–Fe": 2.82}, "neighbours": {"Hf": "18 Fe (6 at 2.82 and 12 at 3.16 Å) and 2 Nb at 3.37 Å", "Nb": "12 Fe (6 at 2.80 and 6 at 2.87 Å), 3 Nb at 3.04 Å and 1 Hf at 3.37 Å", "Fe1": "6 Fe at 2.40 Å and 6 Nb at 2.87 Å [icosahedron]", "Fe2": "9 Fe (3 at 2.44, 3 at 2.46 and 3 at 2.82 Å) and 3 Hf at 2.82 Å", "Fe3": "7 Fe at 2.40 to 2.46 Å, 3 Nb (2 at 2.80 and 1 at 2.87 Å) and 2 Hf at 3.16 Å [icosahedron]"}, "lowest_mixture_of_other_formulas": [{"formula": "NbFe5", "space_group": "F-43m", "share_of_atoms": 0.609, "formation_energy_eV_per_atom": -0.019, "structure_is_from": "Alexandria"}, {"formula": "HfFe2", "space_group": "Fd-3m", "share_of_atoms": 0.25, "formation_energy_eV_per_atom": -0.256, "structure_is_from": "the Materials Project"}, {"formula": "Nb6Fe7", "space_group": "R-3m", "share_of_atoms": 0.141, "formation_energy_eV_per_atom": -0.033, "structure_is_from": "the Materials Project"}], "energy_above_that_mixture_meV_per_atom": 41}, "run_times": {"relaxation_and_ground_state": ["The learned potential PET-OMat, first guess at the structure, which DFT may not use (12 atoms): 8 s on 4 vCPUs (AMD EPYC).", "r²SCAN single point, 3 runs (12 atoms, spin-polarised): from 31 s (64 k-points) to 46 s (196 k-points, light settings) on 4 vCPUs (AMD EPYC), summing to 2.0 min.", "r²SCAN relaxation, 3 runs (spin-polarised): from 11 s (12 atoms, 256 k-points, 7 steps) to 27 s (24 atoms, 128 k-points, 5 steps) on 16 vCPUs (AMD EPYC), summing to 58 s.", "r²SCAN single point, 12 runs (12 atoms, 196 k-points, light settings): from 10 s to 36 s (spin-polarised) on 4 vCPUs (AMD EPYC), summing to 4.8 min.", "r²SCAN single point, 10 runs (spin-polarised): from 12 s (24 atoms, 98 k-points, light settings) to 56 s (24 atoms, 392 k-points) on 16 vCPUs (AMD EPYC), summing to 3.9 min.", "r²SCAN single point with band energies (12 atoms, 784 k-points, bands at 154 k-points, spin-polarised): 38 s on 16 vCPUs (AMD EPYC).", "r²SCAN single point with density of states (12 atoms, 108 k-points, 864-point k-mesh for the density of states, spin-polarised): 16 s on 16 vCPUs (AMD EPYC).", "r²SCAN+SOC single point with density of states (12 atoms, 108 k-points, 864-point k-mesh for the density of states): 39 s on 16 vCPUs (AMD EPYC).", "Together these used 2.2 vCPU-hours."]}}